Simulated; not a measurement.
{"formula": "SrY2Ag2Al7", "space_group": "R-3m", "property": "plasma frequency and Fermi velocity", "method": {"name": "r²SCAN", "program": "The DFT code and BoltzTraP2 26.3.1", "known_error": "In our tests on 28 metals, its plasma frequencies missed the measured ones by 13% in the median and were mostly too high, most of all in the magnets Fe and FeSn, at 1.7 and 2.6 times the measured."}, "notes": ["BoltzTraP2 interpolated the bands from 266 irreducible k-points. The sums over the Fermi surface are at 300 K, without spin–orbit coupling. The plasma frequency is Drude's, unscreened. All electrons are taken to have one mean free path λ, which isn't calculated. Correlations that make electrons heavier are left out."], "structure": {"cell": {"a": 5.612, "c": 26.52}, "sites": [["Sr", "3a", 0, 0, 0], ["Y", "6c", 0, 0, 0.143], ["Ag", "6c", 0, 0, 0.3358], ["Al", "3b", 0, 0, 0.5], ["Al", "18h", 0.1626, 0.8374, 0.2491]], "relaxed_in": "r²SCAN", "starting_structure": "a calculated one from the Open Quantum Materials Database"}, "values": {"plasma_frequency_eV": 3.93, "rms_fermi_velocity_1e5_m_per_s": 5.32, "resistivity_times_mean_free_path_1e-16_ohm_m2": 18.4, "lowest_plasma_frequency_eV": 3.37, "highest_plasma_frequency_eV": 4.18, "resistivity_times_mean_free_path_along_best_axis_1e-16_ohm_m2": 15.6, "resistivity_times_mean_free_path_along_worst_axis_1e-16_ohm_m2": 28.8}, "ground_state": {"method": "r²SCAN", "program": "dft", "energy_above_hull_meV_per_atom": 0, "magnetic_order": "none"}, "notes_on_the_results": {"notes": ["The plasma frequency is 4.18 eV in the ab plane and 3.37 along c, with a root mean square of 3.93. On their own k-mesh, these sums have 0.42 states per eV and atom at the Fermi level.", "The resistivity times λ is 15.6 × 10⁻¹⁶ Ω m² in the ab plane and 28.8 along c, with a harmonic mean of 18.4."]}, "run_times": {"this_property": ["r²SCAN single point with band energies (12 atoms, 196 k-points, bands at 42 k-points): 17 s on 4 vCPUs (AMD EPYC).", "r²SCAN single point with band energies, 4 runs (12 atoms, 196 k-points): from 9 s (bands at 98 k-points) to 18 s (bands at 320 k-points) on 16 vCPUs (AMD EPYC), summing to 54 s.", "BoltzTraP2, band interpolation and Boltzmann transport, 3 runs (12 atoms): from 4 s (5 bands, 42 irreducible k-points) to 6 s (5 bands, 266 irreducible k-points) on 4 vCPUs (Intel Xeon), summing to 15 s.", "Together these used 17 vCPU-minutes."]}}